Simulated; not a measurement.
{"formula": "Ca3Rh4Ge13", "space_group": "Pm-3n", "property": "electric field gradients and quadrupole couplings", "method": {"name": "r²SCAN", "program": "dft", "known_error": "In our tests on 74 crystals, 83 quadrupole couplings of various elements lay typically 10% from the measured ones, and within 25% four times in five, though small ones can be far off."}, "notes": ["The gradients are for atoms at rest. Vzz is the tensor's principal value of largest size. A coupling is the size of eQVzz/h, for the isotope's tabulated quadrupole moment Q (Stone, IAEA, INDC(NDS)-0833, 2021). A site's number counts its element's sites in the structure's order."], "values": {"sites": {"Ca": {"Vzz_1e21_V_per_m2": 2.31, "asymmetry": 0.0, "Vzz_axis": "along ⟨100⟩", "isotope": "43Ca", "quadrupole_coupling_size_MHz": 2.28, "highest_NQR_line_MHz": 0.488}, "Rh": {"Vzz_1e21_V_per_m2": 4.31, "asymmetry": 0.0}, "Ge1": {"Vzz_1e21_V_per_m2": 0.0}, "Ge2": {"Vzz_1e21_V_per_m2": 16.6, "asymmetry": 0.61, "isotope": "73Ge", "quadrupole_coupling_size_MHz": 78.7, "highest_NQR_line_MHz": 12.7}}}, "structure": {"cell": {"a": 9.021}, "sites": [["Ca", "6c", 0.25, 0, 0.5], ["Rh", "8e", 0.25, 0.25, 0.25], ["Ge", "2a", 0, 0, 0], ["Ge", "24k", 0, 0.1439, 0.2969]], "relaxed_in": "r²SCAN", "starting_structure": "a calculated one from the Materials Project"}, "ground_state": {"method": "r²SCAN", "program": "dft", "energy_above_hull_meV_per_atom": 89, "magnetic_order": "none"}, "notes_on_the_results": {"notes": ["Among the atoms of Ca, Vzz lies along 3 different directions.", "At Rh and Ge2, a coarser mesh of k-points may change the gradient by up to a quarter, or by 0.04 × 10²¹ V/m² where it is small."]}, "run_times": {"this_property": ["r²SCAN single point with electric field gradients, 2 runs (40 atoms): 18 s (5×5×5 k-mesh) and 29 s (128 k-points) on 16 vCPUs (AMD EPYC)."]}}